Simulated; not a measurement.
{"formula": "Ba3P4", "space_group": "Fdd2", "property": "Bader charges", "method": {"name": "r²SCAN+rVV10, with Bader's analysis of the density", "program": "our DFT code", "known_error": "In our tests on over 100 crystals, our DFT code's and VASP's mean charges of an element differed by 0.01 e in the median, and by about 0.3 e at most, in perchlorates, where our DFT code's match a calculation with all the electrons."}, "notes": ["Sites are numbered by element in the order of the structure's list, and are given only where an element's atoms differ by 0.05 e or more.", "A Bader charge is not an oxidation state: in a salt it's usually smaller, and in an alloy it also counts how the atoms share the space.", "Our own script averages the atoms' charges, and gives any maximum of the density on a bond between two like atoms of a non-metal or metalloid to those atoms."], "caution": "The crystal's structure or ground state is in some doubt; see the notes after the results.", "structure": {"cell": {"a": 14.834, "b": 18.187, "c": 6.189}, "sites": [["Ba", "8a", 0, 0, 0], ["Ba", "16b", 0.0054, 0.1692, 0.4922], ["P", "16b", 0.0779, 0.4968, 0.0066], ["P", "16b", 0.097, 0.173, 0.9801]], "relaxed_in": "r²SCAN+rVV10", "starting_structure": "a measured one from the Crystallography Open Database"}, "values": {"mean_charges_e": {"Ba": 1.32, "P": -0.99}, "charges_of_unlike_sites_e": {"P1": -0.8, "P2": -1.18}, "mean_basin_volumes_Å3": {"Ba": 28.3, "P": 31.0}}, "ground_state": {"method": "r²SCAN+rVV10", "program": "our DFT code", "energy_above_hull_meV_per_atom": 0, "magnetic_order": "none"}, "notes_on_the_results": {"notes": ["The remaining notes are on the crystal's structure and ground state.", "At its size, the gap in r²SCAN+rVV10 is typically 20 to 40% too narrow, by our tests, and can be under half the real one."]}, "run_times": {"this_property": ["Our DFT code, r²SCAN+rVV10 single point with Bader charges (14 atoms, 96 k-points): 75 s on 4 vCPUs (AMD EPYC)."]}}